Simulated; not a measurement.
{"film": "amorphous SiO₂ with one OH group to six Si", "guest": "Ru", "method": "Plane-wave PAW DFT in our DFT code, at Γ, in fixed periodic cells with one added atom of the guest. Many starts were proposed by a learned potential, and r²SCAN found every structure here, with a cutoff of 330 eV, coarse grids and a held total spin. Energies are single points at those structures, with a free spin and the program's search for lower electronic states, in r²SCAN, r²SCAN+rVV10 and PBEsol at 570 eV, and in HSE06 and DD-PBE0 at 510 eV. (The cutoffs are smooth, and the program's warnings quote their upper ends, 10% higher.) Another method may prefer another site, spin or path than r²SCAN's. DD-PBE0 is PBE0 with 1/ε∞ of exact exchange, here 0.47. A full shell with a wide gap was tested for a magnetic state only in r²SCAN. There is no spin–orbit coupling, and no thermal or zero-point term. A cell's highest filled and lowest empty Kohn–Sham levels are given where they lie at the guest, shifted for its images, which can put them outside the gap.", "cells": "The film is modelled by 5 periodic cells, with no surface, which were chosen from 12 for a low energy and a wide gap. Each was built from chosen groups, with no dangling bond, by Wooten, Winer and Weaire's bond switching on our own rough springs, at a chosen 2.15 g/cm³, so its chemistry is assumed, and a deposited film has more defects. The learned potential PET-MAD-S 1.6 then relaxed each, with or without a brief anneal, and kept whichever of 60 or more local disturbances lowered it, and r²SCAN+rVV10 relaxed it to zero stress. This record uses 3 of them.", "check_against_measurements": "We found no measured energy of solution or charge level to check these against. Ten ions' bonds in silica, two silicate glasses and As₂Se₃ were a mean of 3.7% from those in X-ray absorption, and mostly too long, which missed our mark of 3%. The measured ions have compensating charges nearby, which these lack, and six are in a glass of another composition.", "known_errors": "Cells scatter by a median 0.14 eV, and in 10 trials another seed's first search moved the stablest energy by a mean of 0.15 eV (each about 6% of a typical one), and at worst by 0.65 eV. In cells four times as large, 9 energies at charge +1 moved by a mean of 0.02 eV (about 1%), 16 at +2 by 0.10 eV (2%), and 10 at higher charges by 0.25 eV (5%), and at worst by 0.53 eV. About a tenth of charged sites have a potential that is centred away from the guest, and can be further off. VASP's r²SCAN, at the same structures, differed from 21 energies of solution by a mean of 0.04 eV (1.5%). A search twice as hard found a site over 0.1 eV lower for 16 of 81 charges, and ended that much higher for 3. Real films have rarer and deeper sites, and other defects, than a few small cells do, and their density may differ.", "film_alone": {"atoms_in_a_cell": {"Si": 36, "O": 75, "H": 6}, "density_g_per_cm3": 2.2, "r²SCAN_permittivity_at_Γ_as_a_median_of_three_cells": {"static": 3.94, "optical": 2.13}, "gap_at_Γ_eV": {"r²SCAN": 6.36, "r²SCAN+rVV10": 6.23, "PBEsol": 5.64, "HSE06": 7.5, "DD-PBE0": 10.59}}, "definitions": "An energy of solution is that of moving one atom from its own crystal (hcp Ru, relaxed in each semilocal method on a dense mesh), or from the vacuum, to the lowest site found in a cell. Any electrons go to or from the middle of that method's gap. A real contact sets another Fermi level, and each eV higher adds the charge × 1 eV, so a negative energy needn't mean that the metal dissolves. A charge is the whole cell's, and needn't be the guest's oxidation state. Its images are corrected by Kumagai and Oba's scheme. Charges from −1 to +3 were tried. A learned potential relaxed over 100 starts in a cell, in its voids and its bonds, and at each charge r²SCAN relaxed the lowest few and some others. In cell 2 r²SCAN also started from low sites found there for Ir. The guest replaces no atom, so a slow reaction with the film could end lower. A charge has values only if r²SCAN leaves no loose electron, hole or spin in the film in at least half of the cells, though the film's own bonds may take up or give a pair of electrons. A level under 0 or over the gap lies in a band. Two of the film's atoms count as bonded up to 0.33 Å over their covalent radii's sum, unless both are Si, Ge, B or P and they share two or more N, O or C neighbours. A bond is listed as broken or made only if their distance also changes by over 0.5 Å, and a metal's contacts with metals, Si or Ge aren't listed.", "stablest_charge_at_mid-gap": {"r²SCAN": "0", "r²SCAN+rVV10": "0", "PBEsol": "0", "HSE06": "+1", "DD-PBE0": "+1"}, "its_mean_energy_of_solution_eV": {"from_its_crystal": {"r²SCAN": 3.91, "r²SCAN+rVV10": 3.94, "PBEsol": 4.55}, "from_the_free_atom": {"r²SCAN": -2.36, "r²SCAN+rVV10": -2.73, "PBEsol": -3.21, "HSE06": -1.95, "DD-PBE0": -2.13}}, "references'_moments_μB": {"the_free_atom": 4.0}, "mean_charge_levels_over_the_valence_edge_eV": {"r²SCAN": {"+3/+2": -0.44, "+2/+1": 1.61, "+1/0": 3.04, "0/−1": 4.48}, "r²SCAN+rVV10": {"+3/+2": -0.44, "+2/+1": 1.61, "+1/0": 3.02, "0/−1": 4.47}, "PBEsol": {"+3/+2": -0.12, "+2/+1": 1.16, "+1/0": 2.36, "0/−1": 3.9}, "HSE06": {"+3/+2": 0.2, "+2/+1": 2.68, "+1/0": 4.04, "0/−1": 5.44}, "DD-PBE0": {"+3/+2": 1.45, "+2/+1": 4.91, "+1/0": 6.28, "0/−1": 7.56}}, "methods_agree_on": {"the_stablest_charge": false, "the_sign_from_its_crystal": true, "the_sign_from_the_free_atom": true}, "by_charge": {"−1": {"mean_from_its_crystal_eV": {"r²SCAN": 5.21, "r²SCAN+rVV10": 5.29, "PBEsol": 5.63}, "mean_from_the_free_atom_eV": {"r²SCAN": -1.06, "r²SCAN+rVV10": -1.38, "PBEsol": -2.14, "HSE06": 0.02, "DD-PBE0": 1.12}, "r²SCAN_lowest_sites": {"cell 1": {"from_its_crystal_eV": 5.6, "charge_correction_in_that_eV": 0.36, "film's_bonds_changed": {"broken": {"Si–O": 1, "O–H": 1}, "made": {"Si–O": 1}}, "neighbours_Å": "H 1.56, O 1.97, O 2.06, Si 2.25, O 2.37", "guest's_Bader_charge_e": 0.31, "cell's_moment_μB": 1.0, "guest's_Hirshfeld_moment_μB": 0.89, "highest_filled_level": {"over_the_film's_valence_edge_eV": 4.45, "share_on_the_guest": 0.69}, "lowest_empty_level": {"over_the_film's_valence_edge_eV": 5.64, "share_on_the_guest": 0.72}, "atoms_within_3.6_Å_of_the_guest_xyz": "H -0.02 1.33 0.83; O -1.57 -0.85 0.83; O 1.52 0.40 -1.32; Si 1.86 -0.26 1.24; O 0.57 -1.68 -1.57; H 2.17 1.07 -1.06; Si 2.27 -1.31 -1.37; O 2.63 -1.38 0.25; O 2.94 1.00 1.20; Si -0.39 -2.96 -1.72; O 1.90 -0.61 2.86; Si -2.74 -1.69 1.46"}, "cell 2": {"from_its_crystal_eV": 4.52, "charge_correction_in_that_eV": 0.38, "film's_bonds_changed": {"broken": {"Si–O": 1, "O–H": 1}}, "neighbours_Å": "H 1.58, O 2.00, O 2.00, Si 2.19, O 2.34", "guest's_Bader_charge_e": 0.27, "cell's_moment_μB": 1.0, "guest's_Hirshfeld_moment_μB": 0.88, "highest_filled_level": {"over_the_film's_valence_edge_eV": 4.76, "share_on_the_guest": 0.65}, "lowest_empty_level": {"over_the_film's_valence_edge_eV": 6.0, "share_on_the_guest": 0.71}, "atoms_within_3.6_Å_of_the_guest_xyz": "H 1.38 -0.15 0.75; O 0.64 1.20 -1.47; O -1.05 -0.83 1.50; Si 0.62 -1.97 -0.72; O -2.19 0.16 -0.82; H -2.66 -0.48 -0.28; O -0.30 -2.43 -2.04; Si -0.68 -0.87 3.02; O 2.21 -2.12 -1.21; Si 1.62 1.19 -2.71; O 0.39 -3.39 0.14; Si -2.49 0.45 -2.41"}, "cell 3": {"from_its_crystal_eV": 5.51, "charge_correction_in_that_eV": 0.41, "film's_bonds_changed": {"broken": {"Si–O": 1, "O–H": 1}}, "neighbours_Å": "H 1.56, O 1.98, O 2.03, Si 2.24, O 2.40", "guest's_Bader_charge_e": 0.19, "cell's_moment_μB": 1.0, "guest's_Hirshfeld_moment_μB": 0.89, "highest_filled_level": {"over_the_film's_valence_edge_eV": 4.6, "share_on_the_guest": 0.68}, "lowest_empty_level": {"over_the_film's_valence_edge_eV": 6.08, "share_on_the_guest": 0.74}, "atoms_within_3.6_Å_of_the_guest_xyz": "H 0.41 -1.48 0.25; O 1.58 0.06 -1.19; O -1.44 0.18 1.41; Si -1.68 -1.48 0.05; O -0.49 2.34 -0.27; Si -0.97 0.94 2.72; O -1.11 1.27 -2.55; Si -1.68 2.23 -1.38; Si 3.05 -0.31 -0.75; O -1.69 -2.47 -1.29; O -1.63 -2.58 1.29; O -0.27 2.38 2.34; Si 0.03 3.22 1.00; O -3.27 -0.92 -0.06; O 3.23 -0.76 0.82; O -3.05 1.68 -0.78"}}}, "0": {"mean_from_its_crystal_eV": {"r²SCAN": 3.91, "r²SCAN+rVV10": 3.94, "PBEsol": 4.55}, "mean_from_the_free_atom_eV": {"r²SCAN": -2.36, "r²SCAN+rVV10": -2.73, "PBEsol": -3.21, "HSE06": -1.66, "DD-PBE0": -1.15}, "r²SCAN_lowest_sites": {"cell 1": {"from_its_crystal_eV": 4.17, "film's_bonds_changed": {"broken": {"Si–O": 1, "O–H": 1}, "made": {"O–H": 1}}, "neighbours_Å": "O 2.02, O 2.12, O 2.17, O 2.20, Si 2.23", "guest's_Bader_charge_e": 0.25, "cell's_moment_μB": 0, "highest_filled_level": {"over_the_film's_valence_edge_eV": 3.77, "share_on_the_guest": 0.8}, "atoms_within_3.6_Å_of_the_guest_xyz": "O 1.97 -0.14 -0.42; O 0.06 0.18 -2.11; O 0.18 -0.06 2.17; O -1.98 0.88 0.39; Si -1.26 -1.82 0.28; H 1.04 0.12 -2.15; H -0.25 -0.64 -2.52; H -1.92 1.85 0.37; O 1.22 2.21 1.41; Si 0.99 1.26 2.70; O -1.75 -1.80 1.90; Si -3.13 0.04 -0.47; O -2.76 -1.52 -0.41; Si -1.17 -0.70 2.89; Si 3.42 -0.57 0.04; O -0.95 -3.40 0.01"}, "cell 2": {"from_its_crystal_eV": 3.47, "film's_bonds_changed": {"broken": {"Si–O": 1, "O–H": 1}}, "neighbours_Å": "H 1.57, O 1.90, O 1.91, Si 2.32, O 2.33", "guest's_Bader_charge_e": 0.72, "cell's_moment_μB": 2.0, "guest's_Hirshfeld_moment_μB": 1.53, "highest_filled_level": {"over_the_film's_valence_edge_eV": 1.91, "share_on_the_guest": 0.76}, "lowest_empty_level": {"over_the_film's_valence_edge_eV": 3.83, "share_on_the_guest": 0.65}, "atoms_within_3.6_Å_of_the_guest_xyz": "H 1.36 -0.03 0.78; O -0.92 -0.77 1.47; O 0.69 0.98 -1.49; Si 0.64 -2.10 -0.74; O -2.16 0.01 -0.89; H -2.76 -0.53 -0.37; O -0.31 -2.44 -2.02; Si -0.62 -0.89 3.04; O 2.21 -2.11 -1.19; Si 1.67 1.10 -2.76; O 0.38 -3.42 0.19; Si -2.47 0.40 -2.47"}, "cell 3": {"from_its_crystal_eV": 4.09, "film's_bonds_changed": {"broken": {"O–H": 1}}, "neighbours_Å": "H 1.58, O 1.94, O 2.19, O 2.48", "guest's_Bader_charge_e": 0.83, "cell's_moment_μB": 2.0, "guest's_Hirshfeld_moment_μB": 1.78, "highest_filled_level": {"over_the_film's_valence_edge_eV": 3.76, "share_on_the_guest": 0.75}, "lowest_empty_level": {"over_the_film's_valence_edge_eV": 4.96, "share_on_the_guest": 0.76}, "atoms_within_3.6_Å_of_the_guest_xyz": "H 0.97 -1.24 0.20; O 1.27 1.05 -1.03; O -1.64 -1.13 0.90; O -0.95 2.23 -0.48; O 1.04 0.90 2.62; Si -2.56 -1.56 -0.42; O -1.25 1.05 -2.80; O -3.00 -0.29 -1.34; Si 2.69 1.06 -1.71; O -1.68 -2.56 -1.37; Si -0.93 2.46 -2.10; Si -1.98 -1.12 2.53; Si 0.78 2.47 2.39; O -0.79 2.76 2.06; O -0.61 -0.99 3.38"}}}, "+1": {"mean_from_its_crystal_eV": {"r²SCAN": 4.05, "r²SCAN+rVV10": 4.03, "PBEsol": 5.02}, "mean_from_the_free_atom_eV": {"r²SCAN": -2.22, "r²SCAN+rVV10": -2.64, "PBEsol": -2.75, "HSE06": -1.95, "DD-PBE0": -2.13}, "r²SCAN_lowest_sites": {"cell 1": {"from_its_crystal_eV": 3.87, "charge_correction_in_that_eV": 0.39, "film's_bonds_changed": {"broken": {"O–H": 1}}, "neighbours_Å": "H 1.55, O 1.93, O 2.08, O 2.11, O 2.18, O 2.47", "guest's_Bader_charge_e": 1.25, "cell's_moment_μB": 1.0, "guest's_Hirshfeld_moment_μB": 0.82, "highest_filled_level": {"over_the_film's_valence_edge_eV": 1.78, "share_on_the_guest": 0.68}, "lowest_empty_level": {"over_the_film's_valence_edge_eV": 2.86, "share_on_the_guest": 0.69}, "atoms_within_3.6_Å_of_the_guest_xyz": "H -0.15 0.75 -1.35; O -0.53 -1.82 -0.39; O 2.05 -0.04 -0.38; O -2.05 0.43 0.29; O 0.45 1.64 1.37; O -0.11 -0.63 2.39; H -2.08 1.41 0.38; H 2.25 0.47 -1.17; Si 0.49 0.82 2.82; Si -1.83 -2.52 0.25; Si 0.07 3.17 0.86; Si -3.38 -0.28 -0.42; Si 3.27 -1.09 0.12; O -1.47 3.10 0.33; Si -1.53 -1.23 2.95; O -2.01 -2.29 1.86"}, "cell 2": {"from_its_crystal_eV": 4.17, "charge_correction_in_that_eV": 0.41, "film's_bonds_changed": {"broken": {"O–H": 1}}, "neighbours_Å": "H 1.58, O 1.85, O 2.14, O 2.35, O 2.57", "guest's_Bader_charge_e": 1.29, "cell's_moment_μB": 3.0, "guest's_Hirshfeld_moment_μB": 2.49, "highest_filled_level": {"over_the_film's_valence_edge_eV": 0.75, "share_on_the_guest": 0.82}, "lowest_empty_level": {"over_the_film's_valence_edge_eV": 2.53, "share_on_the_guest": 0.7}, "atoms_within_3.6_Å_of_the_guest_xyz": "H 0.96 1.25 -0.15; O 1.21 -1.13 -0.84; O -1.69 1.29 0.25; O -1.66 -1.66 0.02; O -1.70 -0.08 -1.93; H -1.47 -2.47 0.51; Si -2.35 1.27 -1.29; Si -2.11 -1.63 -1.58; Si 2.15 -1.11 -2.17; Si -2.31 2.19 1.53; O -1.27 1.88 2.71; O 1.65 0.04 -3.19"}, "cell 3": {"from_its_crystal_eV": 4.11, "charge_correction_in_that_eV": 0.41, "film's_bonds_changed": "none", "neighbours_Å": "O 2.34, O 2.35, O 2.39, O 2.40", "guest's_Bader_charge_e": 0.79, "cell's_moment_μB": 3.0, "guest's_Hirshfeld_moment_μB": 2.73, "highest_filled_level": {"over_the_film's_valence_edge_eV": 2.67, "share_on_the_guest": 0.88}, "lowest_empty_level": {"over_the_film's_valence_edge_eV": 4.46, "share_on_the_guest": 0.84}, "atoms_within_3.6_Å_of_the_guest_xyz": "O -0.58 2.11 -0.84; O 1.95 0.37 1.25; O 0.88 -1.82 -1.28; O -1.62 -0.97 1.48; H 0.88 -2.68 -0.83; H 2.00 0.96 2.02; Si 2.38 -1.33 -1.77; Si -1.86 -2.52 0.93; Si 2.92 -0.95 1.12; Si 0.27 3.26 -0.02; O 0.33 2.89 1.55; Si -1.11 -0.75 3.05; O 2.06 0.00 -2.63; O 2.08 -2.27 1.51; O -2.12 -2.65 -0.65; O 3.30 -1.07 -0.45; O -0.43 -3.25 1.25; Si -1.57 2.27 -2.17; O -0.80 0.78 3.40"}}}, "+2": {"mean_from_its_crystal_eV": {"r²SCAN": 5.62, "r²SCAN+rVV10": 5.54, "PBEsol": 6.68}, "mean_from_the_free_atom_eV": {"r²SCAN": -0.65, "r²SCAN+rVV10": -1.13, "PBEsol": -1.09, "HSE06": -0.88, "DD-PBE0": -1.75}, "r²SCAN_lowest_sites": {"cell 1": {"from_its_crystal_eV": 5.55, "charge_correction_in_that_eV": 1.59, "film's_bonds_changed": "none", "neighbours_Å": "O 2.06, O 2.08, O 2.12, O 2.13, O 2.55", "guest's_Bader_charge_e": 1.29, "cell's_moment_μB": 2.0, "guest's_Hirshfeld_moment_μB": 1.78, "highest_filled_level": {"over_the_film's_valence_edge_eV": 0.31, "share_on_the_guest": 0.81}, "lowest_empty_level": {"over_the_film's_valence_edge_eV": 1.71, "share_on_the_guest": 0.84}, "atoms_within_3.6_Å_of_the_guest_xyz": "O 1.00 -0.59 -1.71; O 1.69 -0.71 0.97; O -1.22 0.90 1.49; O -1.83 0.65 -0.89; O 1.51 1.83 0.94; H 1.87 -0.23 -1.93; Si -2.60 0.88 0.59; O -0.98 -2.62 0.29; H -1.17 1.20 2.43; Si 2.32 0.66 1.71; O -1.28 -1.52 -2.34; H -1.32 -2.81 -0.59; Si -2.19 -0.17 -2.30; Si 0.27 -1.66 -2.80; Si 2.66 -2.03 0.57; O -3.30 -0.52 0.89"}, "cell 2": {"from_its_crystal_eV": 5.57, "charge_correction_in_that_eV": 1.61, "film's_bonds_changed": "none", "neighbours_Å": "O 2.30, O 2.31, O 2.31, O 2.33, O 2.39, O 2.65", "guest's_Bader_charge_e": 1.41, "cell's_moment_μB": 4.0, "guest's_Hirshfeld_moment_μB": 3.45, "highest_filled_level": {"over_the_film's_valence_edge_eV": -0.24, "share_on_the_guest": 0.87}, "lowest_empty_level": {"over_the_film's_valence_edge_eV": 0.99, "share_on_the_guest": 0.84}, "atoms_within_3.6_Å_of_the_guest_xyz": "O -2.26 -0.25 -0.33; O 1.89 -1.23 -0.48; O 0.25 1.62 -1.63; O 0.22 1.97 1.22; O -1.23 -0.95 1.82; O 0.33 -1.20 -2.34; H -0.38 1.68 -2.36; O 2.35 1.79 -0.28; H 2.70 -1.33 0.05; Si -2.70 -1.05 1.05; Si 1.94 -1.09 -2.15; Si 1.90 1.76 -1.83; Si 1.74 2.67 0.95; Si -1.21 2.81 1.56; Si -2.94 0.25 -1.77; O 2.43 0.40 -2.54"}, "cell 3": {"from_its_crystal_eV": 5.75, "charge_correction_in_that_eV": 1.68, "film's_bonds_changed": "none", "neighbours_Å": "O 2.19, O 2.23, O 2.25, O 2.28", "guest's_Bader_charge_e": 1.41, "cell's_moment_μB": 4.0, "guest's_Hirshfeld_moment_μB": 3.48, "highest_filled_level": {"over_the_film's_valence_edge_eV": -0.64, "share_on_the_guest": 0.86}, "lowest_empty_level": {"over_the_film's_valence_edge_eV": 0.49, "share_on_the_guest": 0.86}, "atoms_within_3.6_Å_of_the_guest_xyz": "O -0.41 2.02 -0.75; O 1.05 -1.66 -1.06; O -1.34 -0.99 1.51; O 1.92 0.18 1.21; H 0.97 -2.55 -0.66; H 2.08 1.00 1.70; O 0.59 2.76 1.60; Si -1.69 -2.58 1.02; Si 0.46 3.22 0.06; O -1.92 -2.68 -0.57; Si 2.60 -1.34 -1.68; Si -0.90 -0.81 3.16; Si -1.41 2.23 -2.12; O 2.29 0.00 -2.51; O -2.66 1.27 -1.80; Si 3.07 -1.04 1.20; O -0.57 0.72 3.47; O -0.28 -3.32 1.36"}}}, "+3": {"mean_from_its_crystal_eV": {"r²SCAN": 9.24, "r²SCAN+rVV10": 9.09, "PBEsol": 9.62}, "mean_from_the_free_atom_eV": {"r²SCAN": 2.97, "r²SCAN+rVV10": 2.42, "PBEsol": 1.86, "HSE06": 2.67, "DD-PBE0": 2.09}, "r²SCAN_lowest_sites": {"cell 1": {"from_its_crystal_eV": 9.07, "charge_correction_in_that_eV": 3.55, "film's_bonds_changed": "none", "neighbours_Å": "O 2.00, O 2.04, O 2.07, O 2.11, O 2.19, O 2.32", "guest's_Bader_charge_e": 1.66, "cell's_moment_μB": 1.0, "guest's_Hirshfeld_moment_μB": 0.83, "highest_filled_level": {"over_the_film's_valence_edge_eV": -2.16, "share_on_the_guest": 0.66}, "lowest_empty_level": {"over_the_film's_valence_edge_eV": -0.97, "share_on_the_guest": 0.76}, "atoms_within_3.6_Å_of_the_guest_xyz": "O 1.68 -0.62 0.90; O 0.93 -0.38 -1.78; O -1.25 0.85 1.42; O -1.73 0.74 -0.97; O -0.77 -2.05 0.02; O 1.23 1.87 0.59; H -1.23 -2.18 -0.83; H 1.77 0.07 -1.99; Si 2.23 0.88 1.48; Si -2.59 1.07 0.44; H -1.15 1.29 2.32; O -1.29 -1.33 -2.54; Si -2.19 0.03 -2.45; Si 0.27 -1.43 -2.99; Si 2.70 -1.92 0.39; O -3.43 -0.24 0.68; O 2.00 -2.92 -0.62"}, "cell 2": {"from_its_crystal_eV": 8.92, "charge_correction_in_that_eV": 3.36, "film's_bonds_changed": {"broken": {"Si–O": 1}, "made": {"Si–O": 1}}, "neighbours_Å": "O 1.80, O 2.13, O 2.14, O 2.14, O 2.62", "guest's_Bader_charge_e": 1.66, "cell's_moment_μB": 3.0, "guest's_Hirshfeld_moment_μB": 2.39, "highest_filled_level": {"over_the_film's_valence_edge_eV": -1.73, "share_on_the_guest": 0.81}, "lowest_empty_level": {"over_the_film's_valence_edge_eV": -0.13, "share_on_the_guest": 0.73}, "atoms_within_3.6_Å_of_the_guest_xyz": "O -0.56 1.43 0.93; O -1.34 -1.20 1.15; O 1.13 1.50 -1.02; O 1.28 -1.44 -0.93; H 0.75 2.36 -0.79; O -2.40 -0.42 -0.95; H 1.91 -1.92 -0.37; Si -2.86 -1.22 0.39; Si -1.74 2.60 1.14; Si 1.67 -1.23 -2.61; O 0.18 -1.10 -3.16; Si -1.00 -1.80 2.69; O 0.47 -2.40 2.52; Si 2.51 1.59 -2.01"}, "cell 3": {"from_its_crystal_eV": 9.74, "charge_correction_in_that_eV": 3.62, "film's_bonds_changed": {"broken": {"O–H": 1}, "made": {"O–H": 1}}, "neighbours_Å": "O 1.80, O 2.15, O 2.19, O 2.23, O 2.38", "guest's_Bader_charge_e": 1.61, "cell's_moment_μB": 3.0, "guest's_Hirshfeld_moment_μB": 2.35, "lowest_empty_level": {"over_the_film's_valence_edge_eV": -0.69, "share_on_the_guest": 0.7}, "atoms_within_3.6_Å_of_the_guest_xyz": "O 0.83 1.58 -0.22; O 1.87 -1.02 -0.28; O -1.94 0.96 0.31; O -1.70 -1.43 -0.21; O -0.50 0.46 2.28; H 1.81 -1.44 -1.17; Si -2.76 -0.18 -0.64; Si -1.96 1.26 1.96; H -1.86 -0.17 -2.75; Si 2.22 2.36 -0.77; O -2.57 0.18 -2.17; Si 0.66 0.84 3.41; O -0.62 -3.32 1.21"}}}}, "doubts": ["Some of these results are doubtful; see the notes after them."], "notes_on_the_results": {"doubts": ["At charge 0, the cells' sites rank quite differently in PBEsol and DD-PBE0 than in r²SCAN, so the mean there is probably too high, and its levels unsure.", "At charge +1, the cells' sites rank quite differently in PBEsol and DD-PBE0 than in r²SCAN, so the mean there is probably too high, and its levels unsure."]}, "run_times": ["the guest's starting places, by geometry alone, 3 runs: 11 to 14 s each on 4 vCPUs (AMD EPYC).", "relaxations with a learned potential, and not DFT, 30 runs (118 atoms): 5 to 35 s each on one shared H100.", "relaxations at each charge, in r²SCAN at the searches' cutoff, in our DFT code, 3 runs (118 atoms): 339 to 411 s each on one H200.", "relaxations at each charge, in r²SCAN at the searches' cutoff, in our DFT code, 7 runs (118 atoms): 212 to 2,413 s each on 4 vCPUs (AMD EPYC, AMD EPYC 9755).", "single points in r²SCAN, then r²SCAN+rVV10, then PBEsol, with the search for lower states, in our DFT code, 18 runs (117 to 118 atoms): 43 to 700 s each on 8 vCPUs (AMD EPYC, AMD EPYC 9755, Intel Xeon).", "single points in HSE06, then DD-PBE0, with the search for lower states, in our DFT code, 16 runs (117 to 118 atoms): 13 to 75 s each on one H200.", "relaxations of the film with the guest taken out, in r²SCAN at the searches' cutoff, in our DFT code, 5 runs (117 atoms): 410 to 1,145 s each on 4 vCPUs (AMD EPYC, AMD EPYC 9755, Intel Xeon).", "single points in r²SCAN, with the search for lower states, in our DFT code, 5 runs (117 atoms): 58 to 201 s each on 8 vCPUs (AMD EPYC, AMD EPYC 9755).", "single points in HSE06, then DD-PBE0, with the search for lower states, in our DFT code, 2 runs (118 atoms): 36 to 43 s each on one H100.", "the free atom in r²SCAN, in our DFT code (1 atoms): 29 s on 8 vCPUs (AMD EPYC).", "the free atom in r²SCAN+rVV10, in our DFT code (1 atoms): 34 s on 8 vCPUs (AMD EPYC).", "the free atom in PBEsol, in our DFT code (1 atoms): 9 s on 8 vCPUs (AMD EPYC).", "the free atom in HSE06, in our DFT code (1 atoms): 70 s on 8 vCPUs (AMD EPYC).", "the free atom in DD-PBE0, in our DFT code (1 atoms): 95 s on 8 vCPUs (AMD EPYC).", "the guest's own crystal, relaxed in r²SCAN, in our DFT code (2 atoms): 16 s on 8 vCPUs (AMD EPYC).", "the guest's own crystal, relaxed in r²SCAN+rVV10, in our DFT code (2 atoms): 17 s on 8 vCPUs (AMD EPYC).", "the guest's own crystal, relaxed in PBEsol, in our DFT code (2 atoms): 9 s on 8 vCPUs (AMD EPYC)."]}